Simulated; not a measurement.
{"formula": "CuAg3Au2", "space_group": "P-1", "property": "plasma frequency and Fermi velocity", "method": {"name": "r²SCAN", "program": "The DFT code and BoltzTraP2 26.3.1", "known_error": "In our tests on 28 metals, its plasma frequencies missed the measured ones by 13% in the median and were mostly too high, most of all in the magnets Fe and FeSn, at 1.7 and 2.6 times the measured."}, "notes": ["The sums over the Fermi surface are at 300 K, without spin–orbit coupling. The plasma frequency is Drude's, unscreened. All electrons are taken to have one mean free path λ, which isn't calculated. Correlations that make electrons heavier are left out."], "caution": "Some of these results are doubtful; see the notes after them.", "values": {"plasma_frequency_eV": 7.41, "rms_fermi_velocity_1e5_m_per_s": 11.5, "resistivity_times_mean_free_path_1e-16_ohm_m2": 10.7, "lowest_plasma_frequency_eV": 7.03, "highest_plasma_frequency_eV": 7.77, "resistivity_times_mean_free_path_along_best_axis_1e-16_ohm_m2": 9.8, "resistivity_times_mean_free_path_along_worst_axis_1e-16_ohm_m2": 11.8}, "structure": {"cell": {"a": 5.001, "b": 6.448, "c": 6.967, "alpha": 112.32, "beta": 91.98, "gamma": 105.85}, "sites": [["Cu", "2i", 0.1257, 0.1222, 0.3706], ["Ag", "2i", 0.0287, 0.3604, 0.7804], ["Ag", "2i", 0.2929, 0.6183, 0.542], ["Ag", "2i", 0.3763, 0.376, 0.1254], ["Au", "2i", 0.2026, 0.8741, 0.9593], ["Au", "2i", 0.4306, 0.1162, 0.6951]], "relaxed_in": "r²SCAN", "starting_structure": "a calculated one from the Alexandria database"}, "ground_state": {"method": "r²SCAN", "program": "dft", "energy_above_hull_meV_per_atom": 52, "magnetic_order": "none"}, "notes_on_the_results": {"notes": ["The plasma frequency is 7.77 eV at 12° from a, 7.42 at 12° from c and 7.03 at 15° from the normal to the ac plane, with a root mean square of 7.41. On their own k-mesh, these sums have 0.26 states per eV and atom at the Fermi level.", "The resistivity times λ is 9.80 × 10⁻¹⁶ Ω m² at 13° from a, 10.8 at 13° from c and 11.8 at 13° from the normal to the ac plane, with a harmonic mean of 10.7.", "A check of the slopes at some points suggests that the interpolation makes the plasma frequency about 6% too low."]}, "run_times": {"this_property": ["r²SCAN single point with band energies, 32 runs (12 atoms, 240 k-points): from 13 s (bands at 190 k-points) to 83 s (bands at 688 k-points) on 16 vCPUs, summing to 16 min.", "BoltzTraP2, band interpolation and Boltzmann transport, 3 runs (12 atoms, 7 bands): from 15 s (190 irreducible k-points) to 23 s (1,522 irreducible k-points) on 4 vCPUs (Intel Xeon), summing to 54 s.", "BoltzTraP2, band interpolation and Boltzmann transport, 2 runs (12 atoms, 7 bands): 41 s (4,162 irreducible k-points) and 6.0 min (11,702 irreducible k-points) on 32 vCPUs (AMD EPYC).", "Together these used 7.9 vCPU-hours."]}}